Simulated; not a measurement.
{"formula": "C20H28CuNa2O26", "space_group": "C2/m", "property": "orbital make-up of the electronic states", "method": {"name": "r²SCAN+rVV10, with Löwdin's projections of the states", "program": "our DFT code", "known_error": "In our tests on 61 crystals, our DFT code and VASP agreed within 0.05 eV on a centre and 1 point on a share nine times in ten, but another choice of orbitals often changes a share by 10 to 60% of itself, and typically moves a centre by 0.1 eV, or by 0.3 for an early metal's d and 0.7 for a metal's p."}, "notes": ["Our DFT code projects the states on free atoms' orbitals, made orthogonal by Löwdin's method, and our own script averages over energy, so counts and shares are approximate.", "A shell's centre is the mean energy of the middle 80% of its filled states, over all its element's atoms, and its marks are the means around their 10% and 90% points. Its count includes its share of the bonds, so a formally empty shell has one too.", "Energies are from the valence-band top, and states are counted down to −12 eV. A shell may have gaps between its marks, so its centre is a mean and needn't be a level. Weight in a distant band can pull a mark far out, and the centre too.", "The shares of the highest filled and the lowest empty state are means over any states that are degenerate with them. Those within 0.3 eV can differ, since a flatter band nearby can outweigh that state.", "The rest of the states lies in shells that aren't named, such as most elements' outer s, or in no orbital, as between the atoms. Most metals' empty p shells aren't projected on, so their neighbours' counts and shares take in part of that weight.", "The remaining notes are on the crystal's structure and ground state.", "r²SCAN binds monovalent Cu in oxides too weakly against divalent Cu and the metal, by about 0.1 eV for each Cu atom in our test against measurement. So it makes Cu₂O unstable against CuO and Cu, though the real one is stable.", "Without a U, the gap in r²SCAN+rVV10 of a compound with moments on an open d shell can be several times too narrow.", "r²SCAN+rVV10 can choose the wrong magnetic order, or give one to a crystal that really has none."], "caution": "Some of these results are doubtful; see the notes after them.", "structure": {"cell": {"a": 7, "b": 20.275, "c": 10.28, "beta": 103.08}, "sites": [["Na", "4i", 0.3178, 0, 0.3288], ["Cu", "2a", 0, 0, 0], ["H", "4h", 0, 0.1271, 0.5], ["H", "4h", 0, 0.3671, 0.5], ["H", "8j", 0.0741, 0.3757, 0.0683], ["H", "8j", 0.0811, 0.1262, 0.0664], ["H", "8j", 0.0945, 0.0386, 0.7604], ["H", "8j", 0.1452, 0.4611, 0.949], ["H", "8j", 0.1915, 0.2481, 0.1625], ["H", "8j", 0.2214, 0.4618, 0.3985], ["C", "4h", 0, 0.1804, 0.5], ["C", "4h", 0, 0.3139, 0.5], ["C", "8j", 0.1052, 0.718, 0.6137], ["C", "8j", 0.1067, 0.2123, 0.6132], ["C", "8j", 0.2058, 0.3294, 0.7214], ["C", "8j", 0.2134, 0.1657, 0.7208], ["O", "4g", 0, 0.0974, 0], ["O", "4g", 0, 0.4057, 0], ["O", "4i", 0.0218, 0, 0.7789], ["O", "4i", 0.2861, 0, 0.0778], ["O", "4i", 0.3312, 0, 0.5643], ["O", "8j", 0.1935, 0.1937, 0.1655], ["O", "8j", 0.1901, 0.3111, 0.1682], ["O", "8j", 0.1929, 0.3888, 0.7013], ["O", "8j", 0.2046, 0.1056, 0.6972]], "relaxed_in": "r²SCAN+rVV10", "starting_structure": "a measured one from the Crystallography Open Database"}, "values": {"filled_shells": {"Cu 3d": {"electrons_per_atom": 9.2, "centre_eV": -2.18, "lower_mark_eV": -4.9, "upper_mark_eV": -0.5}, "H 1s": {"electrons_per_atom": 0.4, "centre_eV": -7.8, "lower_mark_eV": -10.4, "upper_mark_eV": -4.5}, "C 2p": {"electrons_per_atom": 2.3, "centre_eV": -5.95, "lower_mark_eV": -10.2, "upper_mark_eV": -2.0}, "O 2p": {"electrons_per_atom": 4.8, "centre_eV": -4.51, "lower_mark_eV": -8.7, "upper_mark_eV": -1.8}}, "shares_within_0.3_eV_of_the_valence_band_top_percent": {"Cu 3d": 70, "O 2p": 25, "the rest": 4}, "shares_within_0.3_eV_of_the_conduction_band_bottom_percent": {"Cu 3d": 72, "O 2p": 21, "H 1s": 1, "the rest": 6}, "shares_of_the_highest_filled_state_percent": {"Cu 3d": 70, "O 2p": 26, "the rest": 4}, "shares_of_the_lowest_empty_state_percent": {"Cu 3d": 71, "O 2p": 20, "C 2p": 1, "H 1s": 1, "the rest": 6}, "other_spins_edge_below_the_valence_band_top_eV": 0.7, "other_spins_edge_above_the_conduction_band_bottom_eV": 0.31, "top_and_bottom_have_opposite_spins": false}, "ground_state": {"method": "r²SCAN+rVV10", "program": "our DFT code", "energy_above_hull_meV_per_atom": 95, "magnetic_order": "ferromagnetic", "kind_of_order_is_decided_in_this_method": false}, "notes_on_the_results": {"notes": ["What a shell has below the lowest energy that is counted, as in the 2s bands of N, O and F, is left out, so its count can be short. That limit may run through a band here, so the marks and centres of H 1s and C 2p may depend on it.", "The remaining notes are on the crystal's structure and ground state.", "Its volume ends 6% smaller than in the measured structure from which it began. The calculation leaves out thermal and zero-point expansion.", "The magnetic order is undecided, since the lowest states are too close to rank with confidence."]}, "run_times": {"this_property": ["Our DFT code, r²SCAN+rVV10 single point with density of states (77 atoms, 48 k-points, 486-point k-mesh for the density of states, spin-polarised): 6.8 min on 16 vCPUs (AMD EPYC)."]}}